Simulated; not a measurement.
{"formula": "CaNi2Sn", "space_group": "P6_3/mmc", "property": "optical response and colour of a metal", "method": {"name": "r²SCAN", "program": "dft", "known_error": "In our tests on 21 metals, its reflectance near 633 nm missed the measured one by 4 percentage points in the median, but by 19 to 28 in copper, TiN and AuAl₂, and in an earlier test by 38 in VN."}, "notes": ["The spectrum is that of independent particles, without local fields or spin–orbit coupling. The free electrons' damping isn't calculated, but taken as 0.1 eV. The transitions between bands are smeared by 0.1 eV, and their lifetimes, which would smooth peaks and dips, are left out.", "A reflectance is a flat surface's at normal incidence, and the colour is that of its mirror reflection in daylight. They and ε are means over polarisations. The film is free-standing and has that mean ε, and the sunlight is AM1.5G. The sphere is far smaller than the wavelength, and a value for a range is a mean over photon energy. The dip is the lowest clear local minimum from 390 to 750 nm, and its place is only rough.", "The lowest plasmon is taken as the first energy at which ε₁ rises through zero with an ε₂ under 2, or under 5 if that zero is sharp. The strongest peak of energy loss can lie far higher. Over 8 eV ε₁ often grazes zero, so the plasmon can be many eV wide, and another zero could have counted. Its energy hasn't been tested against measurement."], "values": {"unscreened_plasma_energy_of_free_electrons_eV": 5.23, "least_unscreened_plasma_energy_over_polarisations_eV": 2.94, "polarisation_of_plasmon_and_onset": "across c", "lowest_plasmon_eV": 12.62, "interband_onset_eV": null, "reflectance_percent": {"450 nm": 43, "550 nm": 45, "633 nm": 46, "650 nm": 48}, "permittivity_at_633_nm": {"ε1": -1.4, "ε2": 9.6}, "dip_in_reflectance": {"wavelength_nm": 580, "reflectance_percent": 42}, "interband_ε2": {"0.5 eV": 9.6, "0.75 eV": 4.3, "1 eV": 6.3, "1.25 eV": 15, "1.5 eV": 11, "2 eV": 9.1, "3 eV": 6.1, "5 eV": 4.8}, "plasmonic_quality_−ε1/ε2_at_633_nm": 0.15, "colour_CIELAB": {"L*": 73, "a*": -4, "b*": 0, "C*": 4}, "sunlight_absorbed_by_an_opaque_piece_percent": 43, "daylight_through_a_10_nm_film_percent": 38, "width_of_hyperbolic_range_eV": 0.44, "absorption_of_a_small_sphere_in_water_um2_per_um3": {"400 to 700 nm": 28, "700 to 1350 nm": 8.1}, "mean_interband_ε2_from_800_to_2500_nm": 8.7}, "structure": {"cell": {"a": 4.312, "c": 9.791}, "sites": [["Ca", "2c", "1/3", "2/3", 0.25], ["Ni", "4f", "1/3", "2/3", 0.5365], ["Sn", "2a", 0, 0, 0]], "relaxed_in": "r²SCAN", "starting_structure": "a calculated one from the Alexandria database"}, "ground_state": {"method": "r²SCAN", "program": "dft", "energy_above_hull_meV_per_atom": 46, "magnetic_order": "none"}, "notes_on_the_results": {"notes": ["The free electrons' plasma energy is 5.23 eV (6.1 across c and 2.9 along c). The plasmon is given for light polarised across c, where the crystal conducts best. That polarisation's ε₁ first rises through zero at 2.11 eV, but with an ε₂ of 9.3 that is too damped to count as a plasmon. The lowest zero that is sharp, or has little loss, is the plasmon at 12.62 eV. By axis, the lowest plasmons are: none under 8 eV (a zero at 2.11 eV is too damped) across c and 0.71 eV along c.", "Up to 8 eV, the mean ε₂ of the transitions between bands has local peaks of 16 at 1.3 eV, 12 at 2.3 eV, 7.6 at 4.4 eV and 6.4 at 6.0 eV. For light polarised across c, the ε₂ of the transitions between bands is already over 1 at 0.3 eV, the lowest energy that is looked at, so no onset is given. A clear window, in which it stays under 1 just above the plasmon, is looked for only where the plasmon lies under 5 eV.", "At 633 nm, by axis, ε is −2.4 + 8.4i across c and 0.66 + 12i along c. Depending on the polarisation, it reflects 47% across c and 44% along c, a contrast of 3 points.", "Between 0.5 and 5 eV, a small sphere of it in water absorbs with its most prominent peak at 3.60 eV, where its cross-section for each volume is 55 μm² per μm³ and ε is −1.1 + 4.8i for the polarisation that absorbs most. By 5 eV that cross-section has risen further, to 69. The sphere's plasmon needs ε₁ near −3.5 and a small ε₂.", "From 0.77 eV to 1.21 eV the crystal is hyperbolic: ε₁ is negative for one polarisation and positive for another, and in both larger in size than ε₂. The loss matters least at 0.96 eV, where ε is −32 + 11i across c and 14 + 4.7i along c. Its lower end is set by the positive ε₁, and just beyond it ε is 3.1 + 3.7i along c. Its upper end is set by the positive ε₁, and just beyond it ε is 24 + 26i along c."]}, "run_times": {"this_property": ["r²SCAN single point with independent-particle optics (8 atoms, 500 k-points, 138 bands, k·p interpolation between the k-points): 60 s on 4 vCPUs (AMD EPYC)."]}}